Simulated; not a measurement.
{"formula": "Cs2GeTe2S", "space_group": "C2/m", "property": "Bader charges", "method": {"name": "r²SCAN+rVV10, with Bader's analysis of the density", "program": "our DFT code", "known_error": "In our tests on over 100 crystals, our DFT code's and VASP's mean charges of an element differed by 0.01 e in the median, and by about 0.3 e at most, in perchlorates, where our DFT code's match a calculation with all the electrons."}, "notes": ["A Bader charge is not an oxidation state: in a salt it's usually smaller, and in an alloy it also counts how the atoms share the space.", "Our own script averages the atoms' charges, and gives any maximum of the density on a bond between two like atoms of a non-metal or metalloid to those atoms.", "The values leave out spin–orbit coupling.", "The remaining notes are on the crystal's structure and ground state.", "The gap in r²SCAN+rVV10 is typically 20 to 30% too narrow, by our tests.", "With spin–orbit coupling a gap in r²SCAN+rVV10 is usually too narrow, so it needn't be nearer the real one than the gap without."], "structure": {"cell": {"a": 14.977, "b": 7.593, "c": 10.873, "beta": 127.23}, "sites": [["Cs", "4i", 0.0823, 0, 0.3359], ["Cs", "4i", 0.2708, 0, 0.1615], ["Ge", "4i", 0.3934, 0, 0.8248], ["Te", "4i", 0.1994, 0, 0.7556], ["Te", "4i", 0.408, 0, 0.6056], ["S", "4g", 0, 0.2777, 0]], "relaxed_in": "r²SCAN+rVV10", "starting_structure": "a calculated one from the Open Quantum Materials Database"}, "values": {"mean_charges_e": {"Cs": 0.79, "Ge": 0.86, "Te": -0.75, "S": -0.94}, "mean_basin_volumes_Å3": {"Cs": 40.9, "Ge": 17.5, "Te": 55.8, "S": 35.1}}, "ground_state": {"method": "r²SCAN+rVV10", "program": "our DFT code", "energy_above_hull_meV_per_atom": 17, "magnetic_order": "none"}, "run_times": {"this_property": ["Our DFT code, r²SCAN+rVV10 single point with Bader charges (12 atoms, 96 k-points): 21 s on 16 vCPUs (Intel Xeon)."]}}